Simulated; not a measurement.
{"formula": "W2MoTe4Se2", "space_group": "P3m1", "property": "band gap", "method": {"name": "HSE06, without phonons or spin–orbit coupling, but for the values that name the coupling", "program": "dft"}, "notes": ["The change that spin–orbit coupling makes to the gap is from HSE06 made self-consistent with it.", "The gap with the coupling is the one to compare with measurement.", "In our tests on 16 gaps under 4 eV, HSE06 with the coupling was 0.2 eV narrower than measured on average, and it can be 1 eV narrower in an ionic crystal.", "The remaining notes are on the crystal's structure and ground state.", "The ground state's two gaps alone don't show whether spin–orbit coupling has inverted the bands."], "values": {"band_gap_eV": 0.73, "gap_type": "direct", "valence_top_at": "H", "conduction_bottom_at": "H", "least_direct_gap_eV": 0.73, "band_gap_with_spin_orbit_eV": 0.4, "least_direct_gap_with_spin_orbit_eV": 0.4}, "structure": {"cell": {"a": 3.451, "c": 21.482}, "sites": [["W", "1a", 0, 0, 0], ["W", "1a", 0, 0, 0.3481], ["Mo", "1b", "1/3", "2/3", 0.6654], ["Te", "1a", 0, 0, 0.5803], ["Te", "1a", 0, 0, 0.7505], ["Te", "1b", "1/3", "2/3", 0.0854], ["Te", "1b", "1/3", "2/3", 0.9146], ["Se", "1b", "1/3", "2/3", 0.2729], ["Se", "1b", "1/3", "2/3", 0.4233]], "relaxed_in": "r²SCAN+rVV10", "starting_structure": "a calculated one from the Alexandria database"}, "ground_state": {"method": "r²SCAN+rVV10", "program": "dft", "energy_above_hull_meV_per_atom": 52, "band_gap_eV": 0.48, "band_gap_with_spin_orbit_eV": 0.23, "magnetic_order": "none"}, "notes_on_the_results": {"notes": ["The conduction bands are as low at K, to within 0.01 eV."], "on_the_method": {"known_error": "In our tests on 27 semiconductors to which it gave under 1 eV, HSE06 missed the measured gap by 0.2 eV on average."}}, "run_times": {"this_property": ["HSE06 single point with band energies, 2 runs (9 atoms): 47 s (49 k-points, bands at 6 k-points) and 1.8 min (144 k-points, bands at 4 k-points) on 16 vCPUs (AMD EPYC).", "HSE06 single point, 2 runs (9 atoms): 49 s (49 k-points) and 28 min (144 k-points) on 16 vCPUs (AMD EPYC).", "HSE06+SOC single point with band energies, 2 runs (9 atoms, 49 k-points): 3.3 min (bands at 2 k-points) and 3.5 min (bands at 4 k-points) on 32 vCPUs (AMD EPYC).", "Together these used 12 vCPU-hours."]}}